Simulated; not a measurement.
{"formula": "Sr2SbO2Te2", "space_group": "C2/m", "property": "optical response and colour of a metal", "method": {"name": "r²SCAN+rVV10", "program": "dft", "known_error": "In our tests on 21 metals, its reflectance near 633 nm missed the measured one by 4 percentage points in the median, but by 19 to 28 in copper, TiN and AuAl₂, and in an earlier test by 38 in VN."}, "notes": ["The spectrum is that of independent particles, without local fields or spin–orbit coupling. The free electrons' damping isn't calculated, but taken as 0.1 eV. The transitions between bands are smeared by 0.1 eV, and their lifetimes, which would smooth peaks and dips, are left out.", "A reflectance is a flat surface's at normal incidence, and the colour is that of its mirror reflection in daylight. They and ε are means over polarisations. The film is free-standing and has that mean ε, and the sunlight is AM1.5G. The sphere is far smaller than the wavelength, and a value for a range is a mean over photon energy. The dip is the lowest clear local minimum from 390 to 750 nm, and its place is only rough.", "The lowest plasmon is taken as the first energy at which ε₁ rises through zero with an ε₂ under 2, or under 5 if that zero is sharp. The strongest peak of energy loss can lie far higher."], "structure": {"cell": {"a": 12.624, "b": 4.068, "c": 7.818, "beta": 120.91}, "sites": [["Sr", "4i", 0.2021, 0, 0.7707], ["Sb", "2a", 0, 0, 0], ["O", "4i", 0.1842, 0, 0.0713], ["Te", "4i", 0.4459, 0, 0.6836]], "relaxed_in": "r²SCAN+rVV10", "starting_structure": "a calculated one from the Alexandria database"}, "values": {"unscreened_plasma_energy_of_free_electrons_eV": 2.09, "least_unscreened_plasma_energy_over_polarisations_eV": 0.43, "polarisation_of_plasmon_and_onset": "in the direction in which the crystal conducts best", "lowest_plasmon_eV": 1.0, "interband_onset_eV": 1.32, "width_of_clear_window_above_plasmon_eV": 0.32, "reflectance_percent": {"450 nm": 24, "550 nm": 25, "633 nm": 31, "650 nm": 31}, "permittivity_at_633_nm": {"ε1": 7.3, "ε2": 7.2}, "dip_in_reflectance": {"wavelength_nm": 480, "reflectance_percent": 22}, "interband_ε2": {"0.5 eV": 0.0, "0.75 eV": 0.04, "1 eV": 0.13, "1.25 eV": 0.56, "1.5 eV": 3.3, "2 eV": 6.9, "3 eV": 6.0, "5 eV": 6.5}, "colour_CIELAB": {"L*": 58, "a*": 6, "b*": 2, "C*": 7}, "sunlight_absorbed_by_an_opaque_piece_percent": 71, "daylight_through_a_10_nm_film_percent": 58, "width_of_hyperbolic_range_eV": 0.63, "absorption_of_a_small_sphere_in_water_um2_per_um3": {"400 to 700 nm": 6.4, "700 to 1350 nm": 2.6}, "mean_interband_ε2_from_800_to_2500_nm": 0.71}, "ground_state": {"method": "r²SCAN+rVV10", "program": "dft", "energy_above_hull_meV_per_atom": 106, "magnetic_order": "none"}, "notes_on_the_results": {"notes": ["The free electrons' plasma energy is 2.09 eV (3.3 along b, 1.5 along c and 0.4 perpendicular to the bc plane). The plasmon is given for light polarised in the direction in which the crystal conducts best. With the transitions between bands, the lowest plasmon lies at 1.00 eV, where that polarisation's ε₁ rises through zero and ε₂, with the free electrons' part, is 1.3.", "Up to 8 eV, the mean ε₂ of the transitions between bands has local peaks of 7.4 at 1.9 eV, 13 at 3.2 eV, 8.2 at 4.3 eV and 8.6 at 5.5 eV. For light polarised in the direction in which the crystal conducts best, the ε₂ of the transitions between bands first reaches 1 at 1.32 eV. It stays under 1 from the plasmon up to 1.32 eV, which is a clear window of 0.32 eV.", "At 633 nm, by axis, ε is 4.5 + 9.3i along b, 5.7 + 0.64i at 18° from a and 12 + 12i at 13° from c. Depending on the polarisation, the reflectance runs from 17 to 40%, a contrast of 23 points.", "Between 0.5 and 5 eV, a small sphere of it in water absorbs with its most prominent peak at 0.88 eV, where its cross-section for each volume is 17 μm² per μm³ and ε is −3.3 + 1.8i for the polarisation that absorbs most. By 5 eV that cross-section has risen further, to 46. The sphere's plasmon needs ε₁ near −3.5 and a small ε₂.", "From 0.3 eV, the lowest energy that is looked at, to 0.93 eV the crystal is hyperbolic: ε₁ is negative for one polarisation and positive for another, and in both larger in size than ε₂. The loss matters least at 0.59 eV, where ε is −20 + 5.1i along b and 6.1 + 0.48i at 51° from c. Its upper end is set by the negative ε₁, and just beyond it ε is −1.5 + 1.6i along b."]}, "run_times": {"this_property": ["r²SCAN+rVV10 single point with independent-particle optics (7 atoms, 384 k-points, 96-point k-mesh for the optics, 99 bands, k·p interpolation between the k-points): 24 s on 16 vCPUs (AMD EPYC)."]}}